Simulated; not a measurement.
{"formula": "Sn2VF6", "space_group": "C2/c", "property": "altermagnetism and spin splitting", "method": {"name": "r²SCAN+U (U = 1 eV on V)", "program": "dft", "known_error": "Its classing of a given order agreed with a second analysis for all 137 antiferromagnets in our tests, so it is as sure as the calculated order and structure."}, "notes": ["The values leave out spin–orbit coupling.", "The remaining notes are on the crystal's structure and ground state.", "In our tests on five chlorides and bromides, the gap in r²SCAN with a U was up to 1.5 eV too narrow. We have tested no fluoride, whose gap may be several eV too narrow.", "r²SCAN+U can choose the wrong magnetic order, or give one to a crystal that really has none."], "caution": "The crystal's structure or ground state is in some doubt; see the notes after the results.", "structure": {"cell": {"a": 9.274, "b": 11.608, "c": 5.293, "beta": 102.8}, "sites": [["Sn", "8f", 0.1512, 0.1218, 0.0961], ["V", "4e", 0, 0.4238, 0.25], ["F", "8f", 0.1083, 0.1507, 0.4618], ["F", "8f", 0.1252, 0.4436, 0.6267], ["F", "8f", 0.1365, 0.3044, 0.097]], "relaxed_in": "r²SCAN+U (U = 1 eV on V)", "starting_structure": "a calculated one from the Alexandria database"}, "values": {"is_altermagnet": false, "largest_spin_moment_within_a_sphere_μB": 2.29}, "ground_state": {"method": "r²SCAN+U", "program": "dft", "energy_above_hull_meV_per_atom": 90, "magnetic_order": "antiferromagnetic"}, "notes_on_the_results": {"notes": ["In the calculated order, spins are opposed in all of the V–V pairs at 3.18 Å. The real crystal's pattern can be another.", "It isn't an altermagnet, since an inversion takes one spin's atoms to the other's, which makes the two spins' bands the same at every k-point. None of the orders that were searched is one.", "The remaining notes are on the crystal's structure and ground state.", "The crystal's relaxation moved far from the starting structure."]}}